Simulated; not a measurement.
{"material": "amorphous Si₇₂Al₂₈ oxynitride with 51% N", "nominal_atomic_percent": {"Al": 11.28, "N": 30.45, "O": 29.26, "Si": 29.01}, "how_its_cells_were_made": "The learned potential PET-MAD-S 1.6 cooled 6 melts of about 101 atoms (starting temperature 3700 to 4100 K) at 82 to 89 K/ps, with its pressure corrected to DFT's, to 45% of their starting temperature, and then to 300 K in a few ps. VASP, in r²SCAN+rVV10 without spin, then relaxed each glass's atoms and volume at 0 K. Springs kept the hot anions from pairing. So fast a quench leaves more disorder than a real glass has, and the composition may really crystallise or unmix.", "cell": "Number 1 of 6. One cell's values scatter about the glass's.", "atoms_in_the_cell": {"Al": 11, "N": 31, "O": 30, "Si": 30}, "structure": {"method": "A learned potential's quench, last relaxed in r²SCAN+rVV10 by our DFT code.", "cubic_cell_side_angstrom": 10.52, "positions_angstrom": {"Al": [[3.59, 7.06, 7.51], [8.1, 6.94, 5.65], [5.34, 1.71, 7.13], [6.75, 6.03, 8.53], [4.74, 9.92, 5.83], [1.32, 5.0, 2.83], [2.35, 6.64, 0.05], [5.08, 3.21, 9.83], [2.85, 2.19, 1.51], [8.58, 9.56, 2.16], [1.11, 10.25, 3.63]], "N": [[1.02, 4.57, 7.12], [4.03, 2.42, 2.93], [4.4, 9.8, 4.01], [0.21, 10.16, 9.92], [4.19, 6.5, 0.18], [0.54, 10.27, 6.92], [9.95, 2.31, 6.38], [6.54, 1.95, 9.81], [6.61, 6.17, 4.71], [1.69, 8.69, 4.6], [3.23, 8.92, 7.04], [4.08, 2.77, 7.94], [5.25, 10.37, 1.39], [1.77, 5.48, 4.53], [7.3, 10.01, 3.4], [8.26, 0.64, 5.74], [1.02, 2.2, 8.57], [9.02, 3.56, 8.61], [3.92, 9.08, 9.94], [7.87, 5.86, 10.01], [8.08, 3.78, 5.23], [0.94, 7.3, 6.57], [8.85, 7.79, 1.5], [8.98, 0.79, 8.64], [3.38, 2.7, 10.37], [8.03, 10.47, 0.64], [9.63, 6.08, 5.0], [2.33, 0.42, 1.21], [10.05, 4.06, 3.05], [0.1, 9.56, 2.15], [3.57, 5.42, 6.74]], "O": [[4.02, 7.32, 4.54], [2.84, 3.16, 5.37], [6.31, 9.22, 5.85], [6.65, 2.02, 1.87], [5.59, 4.63, 8.65], [4.62, 1.28, 5.55], [10.34, 1.58, 1.3], [2.26, 0.91, 4.22], [0.94, 7.48, 0.48], [6.23, 3.8, 3.56], [4.67, 5.65, 2.87], [2.71, 0.53, 8.7], [6.48, 7.99, 0.05], [10.34, 5.88, 9.03], [5.07, 0.04, 7.71], [5.17, 4.06, 1.07], [5.58, 3.85, 6.08], [8.64, 8.49, 9.38], [1.53, 3.27, 2.02], [3.14, 8.58, 2.1], [7.09, 2.27, 7.29], [2.49, 5.41, 1.45], [9.97, 4.16, 0.48], [7.67, 6.32, 7.18], [5.2, 7.25, 8.4], [0.58, 6.87, 2.95], [10.27, 0.47, 4.29], [5.82, 7.95, 2.72], [8.7, 8.55, 5.26], [2.24, 6.64, 8.74]], "Si": [[3.29, 8.57, 3.78], [5.02, 7.75, 9.99], [0.66, 0.17, 0.94], [8.95, 10.04, 9.8], [2.29, 4.61, 5.86], [7.62, 9.74, 5.06], [3.46, 1.93, 4.47], [10.44, 3.15, 1.68], [6.61, 0.87, 0.71], [7.95, 2.14, 8.79], [9.33, 4.58, 4.41], [3.76, 9.88, 8.43], [8.26, 2.29, 6.03], [4.18, 5.4, 1.4], [2.73, 2.17, 8.91], [0.27, 0.61, 8.49], [1.54, 8.91, 6.38], [8.05, 7.47, 0.05], [4.61, 4.28, 7.32], [5.51, 3.01, 2.42], [5.39, 6.8, 3.76], [3.63, 9.82, 1.03], [0.88, 6.13, 7.84], [6.56, 4.51, 4.94], [0.69, 6.8, 4.78], [10.01, 0.65, 5.83], [0.01, 7.84, 1.73], [9.23, 4.87, 9.71], [5.72, 9.61, 2.92], [0.02, 3.26, 7.66]]}}, "density": {"method": "The volume that VASP's r²SCAN+rVV10 gave after the learned potential's quench.", "known_error": "It was 4% from the measured density (root mean square) in 45 oxide glasses and dense films.", "g_per_cm3": 2.93}, "thermal_conductivity": {"method": "Calculated by the harmonic theory of Allen and Feldman, in r²SCAN+rVV10 without spin, by our plane-wave PAW DFT code. That relaxed the cell's atoms again at its volume, to 0.003 eV/Å, and found its force constants by perturbation theory, at 500 eV and Γ. They were interpolated to 4×4×4 wavevectors, with the long-ranged forces of the Born charges. A mode's diffusivity sums its couplings to the others by the heat flux, and we gave that sum's delta function a Gaussian's standard deviation of 1.7 meV, which is four spacings of the lower half of the modes. The modes have Bose–Einstein statistics, and the structure is frozen at every temperature. Anharmonicity, the long free paths of sound waves, any electrons' heat and a film's interfaces are left out.", "known_error": "It usually reads low, and it failed its check on films. For about 55 bulk oxide glasses at room temperature, it gave a median 0.8 of the measured value, and 0.65 to 1.1 for eight in ten. About a quarter of those were measured as diffusivities, which we multiplied by our own heat capacities. For 19 oxide and nitride films the median was 0.8 too, but that range was 0.5 to 1.6, and it predicted the changes between one laboratory's films no better than assuming none. In–Zn and In–Ga–Zn oxides read 0.45 to 0.75, and no oxide of Hf or Zr could be checked. Other temperatures are nearly unchecked, and the cold values can be much lower still, as Si₃N₄'s was at 100 K.", "cautions": ["Some of these results are doubtful; see the notes after them."], "at_300_k_w_per_m_k": 1.31, "along_x_y_and_z_at_300_k_w_per_m_k": [1.32, 1.33, 1.29], "by_temperature_w_per_m_k": {"100 K": 0.503, "150 K": 0.798, "200 K": 1.02, "250 K": 1.19, "300 K": 1.31, "400 K": 1.48, "500 K": 1.58, "600 K": 1.65}, "notes_on_the_results": {"cautions": ["In this cell, halving or doubling the Gaussian changes the value at 100 K by 12%."]}}, "dielectric_response": {"method": "Perturbation theory in r²SCAN+rVV10 by our DFT code, on a shifted 2×2×2 mesh, with the ions' part from the harmonic modes at Γ. One soft mode can dominate that part in a cell.", "known_error": "These weren't themselves checked against measurements. In 356 oxide cells both constants were a median 2% above those of a method in VASP, whose static constant erred by about 25% against measured oxides. That one was 1.6 to 1.8 times too high for five of nine films with much La or Zr, and only 0.4 to 0.6 of the four highest measured constants, those of Nb₂O₅, SrTa₂O₆, LaLuO₃ and a bismuth borate.", "electronic_dielectric_constant": 3.32, "static_dielectric_constant": 7.51, "mean_born_charges_e": {"Al": 2.83, "N": -2.28, "O": -1.94, "Si": 3.25}}, "run_times": ["r²SCAN+rVV10 relaxation, perturbation theory with a field and Allen–Feldman sums in our DFT code (102 atoms): 391 s on 16 vCPUs (AMD EPYC)."]}